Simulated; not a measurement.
{"formula": "AgBr", "space_group": "Fm-3m", "property": "the elastic constants, and the bulk, shear and Young's moduli", "method": {"name": "small strains, starting from the crystal as relaxed in PBE", "program": "our DFT code", "run_in": "PBE", "as_run": ["Our DFT code strained the relaxed crystal, in PBE."], "in_general": "The cell is strained slightly along each independent direction, its atoms are relaxed, and the elastic constants are read from the stresses, in the ground state's own method and magnetic order. The moduli are Hill's means for a dense polycrystal at 0 K. They say how a perfect crystal gives at first, and nothing of when it yields or breaks. Our DFT code, VASP or ABINIT gives the forces and stresses, and our own scripts fit the constants to them. Outside our DFT code they also relax the atoms, and they correct VASP's stress for its cutoff."}, "notes": ["Our DFT code strained the relaxed crystal, in PBE."], "values": {"bulk_modulus_in_GPa": 39, "shear_modulus_in_GPa": 9, "Young's_modulus_in_GPa": 24}, "structure": {"cell": {"a": 5.841}, "sites": [["Ag", "4a", 0, 0, 0], ["Br", "4b", 0.5, 0.5, 0.5]], "relaxed_in": "PBE", "starting_structure": "a measured one from the Crystallography Open Database"}, "notes_on_the_results": {"notes": ["Elastic constants in GPa (atoms relaxed under strains of about 1%): C₁₁ = 52.8, C₁₂ = 31.7, C₄₄ = 7.5.", "A polycrystal, by Hill's mean: bulk modulus 38.8 GPa, shear modulus 8.6 GPa, Young's modulus 24.0 GPa, Poisson's ratio 0.40."]}, "run_times": {"this_calculation": ["Our DFT code, PBE relaxation in a fixed cell for the elastic constants, 2 runs (2 atoms, 1,024 k-points, 1 step): 2 to 3 s each on 4 vCPUs (Intel Xeon)."]}}